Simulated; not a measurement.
{"formula": "NdOCl", "space_group": "P4/nmm", "property": "point defect", "of": {"defect": "Nd vacancy"}, "method": {"name": "HSE06 supercell at one k-point, with the atoms held where r²SCAN left them after a search in PBEsol, and corrected for its size", "program": "VASP 6.6.1, with our DFT code for the band gap and the permittivities, and pydefect 0.10.1 for the correction", "known_error": "This sort of defect wasn't checked systematically, but donors' levels deeper than 0.1 eV were 0.3 eV from measured ones on average, and anion vacancies' 0.5 eV; it binds localised holes less deeply than our study in r²SCAN, by up to 2 eV in the widest gaps."}, "notes": ["Charges from +3 to −3 were calculated, in a supercell of 48 atoms whose images lie 10.6 Å apart. There, at one mean-value k-point, away from Γ, VASP relaxed 55 defect structures with PBEsol, and then, with r²SCAN, the best at each charge that the defect held. A relaxation stops, often at its first step in the second functional, once it is predicted to gain under 4 meV more in the first or 8 meV in the second, and that gain is counted. One that runs out of steps may have up to 50 meV left. The size correction (after Kumagai and Oba) uses a static permittivity of 10.1 to 15.4 by axis.", "At a charge of −1 or above, the vacancy's holes can bond the anions around it in many ways. So further starting structures brought those anions together, or moved one towards the empty site. The most promising new structures, if any, were also relaxed in r²SCAN, and count where it finds them clearly lower. A still lower one isn't ruled out.", "The remaining notes are on the crystal's structure and ground state.", "Nd is calculated as trivalent, with its 4f electrons held in the core, so their moment and levels are left out. Its PAW file is pslibrary's, regenerated with an added f projector that was set by agreement with VASP.", "The gap in r²SCAN is usually too narrow, but the 4f levels that are left out, above all Pr's and Tb's, can really lie inside a wide gap, and make the real one narrower still."], "caution": "Some of these results are doubtful; see the notes after them.", "structure": {"origin_choice": 2, "cell": {"a": 4.051, "c": 6.805}, "sites": [["Nd", "2c", 0.25, 0.25, 0.1739], ["O", "2a", 0.75, 0.25, 0], ["Cl", "2c", 0.25, 0.25, 0.6284]], "relaxed_in": "r²SCAN", "starting_structure": "a measured one from the Crystallography Open Database"}, "values": {"host_band_gap_eV": 6.07, "stable_charges": [3, 1, -1, -3], "further_charges_may_be_stable": true, "transition_levels": [{"charges": "+3/+1", "above_valence_band_eV": 0.78, "below_conduction_band_eV": 5.28}, {"charges": "+1/-1", "above_valence_band_eV": 1.57, "below_conduction_band_eV": 4.49}, {"charges": "-1/-3", "above_valence_band_eV": 2.0, "below_conduction_band_eV": 4.07}]}, "ground_state": {"method": "r²SCAN", "program": "our DFT code", "energy_above_hull_meV_per_atom": 0, "magnetic_order_without_4f_moments": "none"}, "notes_on_the_results": {"notes": ["VASP then ran HSE06 on eight of the defect's structures and on the perfect cell, with the atoms held. Those are the states that were stable in r²SCAN or might become so, and the hybrid hasn't tested any other charge. The valence-band top is the perfect cell's highest level, moved by r²SCAN's step from its k-point to the true top, and the gap of 6.1 eV is HSE06's by our DFT code. The 4f electrons of Nd are held in the core, so any band edge, level or trapping that they would bring is left out.", "As the Fermi level rises through the gap, the defect's charge goes from +3 to +1, then −1, then −3. (+3/+1) lies 0.78 eV above the valence-band top and 5.28 eV below the conduction-band bottom. It takes more than one electron at once, but there the charge +2 lies 0.04 eV higher, so near that a negative U isn't shown. (+1/−1) lies 1.57 eV above the valence-band top and 4.49 eV below the conduction-band bottom. It takes more than one electron at once (negative U), and there the charge 0 lies 0.35 eV higher. (−1/−3) lies 2.00 eV above the valence-band top and 4.07 eV below the conduction-band bottom. It takes more than one electron at once (negative U), and there the charge −2 lies 0.23 eV higher.", "Counting from the valence-band top, the study from r²SCAN's energies, in the same gap, has (+3/+2) at 0.74 eV; (+2/+1) at 0.96 eV; (+1/−2) unsettled at 1.71 eV; (−2/−3) at 2.17 eV. That study's energy at a charge of −2 isn't plain r²SCAN's, whose self-interaction tends to spread a carrier. The trapped hole's energy is taken from its orbital, as calculated in the same structure without that carrier.", "At a charge of −3, its 4 nearest O (at first 2.35 Å away) move about 0.25 Å outwards. At a charge of −1, one Cl atom nearby moves 2.1 Å towards the site, and then has 1 O at 1.71 Å. At a charge of +1, one Cl atom nearby moves 3.5 Å, into the empty site, and then has 2 O at 1.74 Å. At a charge of +3, one Cl atom nearby moves 3.6 Å, into the empty site, and then has 4 O at 1.73 Å.", "At a charge of 0, HSE06 leaves a force of 1.9 eV/Å, net of any in the perfect cell, on an atom of a localised state that misses being stable by 0.35 eV, so that state might gain up to some tenths of an eV by relaxing. With self-interaction taken out, the study in r²SCAN traps a hole 2.17 eV from the valence-band top, at a charge of −2. Methods can differ by half an eV or more on such a carrier, even on one structure.", "At a charge of +3 it has in effect become Cl on Nd's site beside a vacancy of Cl. No barrier to that change was calculated, so a plain vacancy may persist, with other levels. Only the nearest neighbours are listed, so longer bonds may be left out.", "HSE06 often makes so wide a gap too narrow, by a few tenths of an eV or, in the widest, by over 2 eV, so levels may lie further from one edge or both than is given, and one just inside the true gap may be missed."]}, "run_times": {"this_property": ["Our DFT code, r²SCAN single point (6 atoms, 96 k-points): 6 s on 4 vCPUs (AMD EPYC).", "Our DFT code, HSE06 single point with band energies (6 atoms, 75 k-points, bands at 5 k-points): 35 s on 16 vCPUs (AMD EPYC).", "Our DFT code, r²SCAN single point with band energies (6 atoms, 245 k-points, bands at 4 k-points): 8 s on 4 vCPUs (AMD EPYC).", "Our DFT code, r²SCAN DFPT Γ-point phonons, permittivity and Born charges with their ground state (6 atoms, 96 k-points, 384-point k-mesh for the field's response in a reduced basis, 864-point k-mesh for the sum of the electric susceptibility): 1.7 min on 4 vCPUs (Intel Xeon 6975P-C).", "pydefect, finite-size charge corrections, 75 runs: 2 to 4 s each on 4 vCPUs, summing to 3.0 min.", "Its runs, timed or not, include those on the perfect crystal, and the semilocal search for the defect's structures."]}}